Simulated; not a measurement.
{"title": "Sc dissolved in NbAl₃", "series": ["Guests in NbAl₃, on the Al site", "Guests in NbAl₃, on the Nb site", "Sc in intermetallic compounds, on a host atom's site"], "method": "Plane-wave PAW DFT in our DFT code, in a neutral periodic cell of the ideal crystal, of fixed size, at 0 K, with no zero-point energy or spin–orbit coupling. The learned potential PET-OMat-S 1.0 proposed starting structures, and gives none of the values. r²SCAN relaxed them with quicker settings: a 2×2×2 k-mesh, a smearing of 0.2 eV, coarser grids, larger cores for a host's late metals, and plane waves that fade out around 390 eV. r²SCAN's energies are single points at those structures, on a 6×6×5 mesh (interpolated from a coarser one) with that cutoff at 390 eV and a search for lower electronic and magnetic states, and are extrapolated from a smearing of 0.1 eV to none. PBEsol, RPBE and optB86b-vdW gave single points on the coarse mesh, with spin only where r²SCAN has moments and with those structures stretched to each one's own lattice, and take r²SCAN's correction for the mesh.", "definitions": "A solution energy is that of putting one guest atom in the crystal, and is positive where that costs energy. The guest comes from hexagonal close-packed Sc. A removed host atom goes to a reservoir at either of two limits. Each is where the host meets that pure element (body-centred cubic Nb; face-centred cubic Al) or, if that comes first, where the other element's vacancies cost nothing. Each method has its own limits, which are named as in r²SCAN. These are outer bounds, which ignore antisites, the host's other compounds and any that the guest would form. A relaxation volume is by how much the defect would swell the crystal at a fixed shape (which the bulk modulus also assumes), from the cell's pressure. The strain energy is roughly what that swelling would take off the solution energy, and hasn't been taken off. A route's highest saddle includes the making of any vacancy, and so is its activation energy in equilibrium, along its easiest direction. Routes and sites that aren't listed aren't compared, and may be lower.", "known_errors": "These solution energies haven't been checked against measurements. In compounds, activation energies were on average 51% off the measured ones, and 9 of 10 were too high. That misses our mark for the values. In tests, a final mesh 1.6 times as dense moved 9 solution energies by 0.03 eV on average (0.9% of their size, and 0.06 eV at most). Cells of twice the size moved 15 solution energies by 0.05 eV on average (1.4% of their size, and 0.19 eV at most). VASP in our DFT code's place moved 9 solution energies by 0.01 eV on average (0.3% of their size, and 0.03 eV at most).", "host": {"name": "NbAl₃", "structure": "TiAl₃ type", "space_group": "I4/mmm (139)", "r²SCAN lattice constants, Å": [3.835, 3.835, 8.579], "r²SCAN bulk modulus, GPa": 136, "supercell": "108 sites, at least 11.5 Å from their images", "formation energy, eV per atom": {"r²SCAN": -0.48, "PBEsol": -0.42, "RPBE": -0.42, "optB86b-vdW": -0.42}, "r²SCAN mean Bader charges, e": {"Nb": -0.58, "Al": 0.19}, "r²SCAN chemical potentials, in eV from the pure elements'": {"Nb-rich": {"Nb": 0.0, "Al": -0.64}, "Al-rich": {"Nb": -1.93, "Al": 0.0}}}, "sites": {"on the Nb site": {"solution energy, eV": {"against pure Nb": {"r²SCAN": 0.73, "PBEsol": 0.44, "RPBE": 0.54, "optB86b-vdW": 0.4}, "Nb-rich": {"r²SCAN": 0.73, "PBEsol": 0.44, "RPBE": 0.54, "optB86b-vdW": 0.4}, "Al-rich": {"r²SCAN": -1.2, "PBEsol": -1.25, "RPBE": -1.13, "optB86b-vdW": -1.28}}, "agreement": "r²SCAN, PBEsol, RPBE and optB86b-vdW put its value against pure Nb from 0.40 to 0.73 eV, a spread of 45% of r²SCAN's value.", "in r²SCAN": {"guest's nearest atoms' distances, Å": {"Al": [2.74, 2.74, 2.74, 2.74, 2.9, 2.9, 2.9, 2.9, 2.9, 2.9, 2.9, 2.9]}, "guest's Bader charge, e": 1.17, "guest's Bader volume, Å³": 11.3, "guest's moment, μB": 0.0, "relaxation volume, Å³": 6.1, "those distances in the perfect crystal, Å": {"Al": [2.71, 2.71, 2.71, 2.71, 2.88, 2.88, 2.88, 2.88, 2.88, 2.88, 2.88, 2.88]}, "guest's distance from the site, Å": 0.0, "largest move of a host atom, Å": 0.03, "strain energy of the fixed cell, eV": 0.01, "atoms around the guest (x y z from it, Å)": "Al 1.93 1.93 0.00; Al -1.93 -1.93 0.00; Al 1.94 -1.94 0.00; Al -1.94 1.94 0.00; Al -1.93 0.00 2.16; Al 1.93 0.00 2.16; Al 0.00 -1.93 2.16; Al 0.00 1.93 2.16; Al 0.00 -1.93 -2.16; Al -1.93 0.00 -2.16; Al 1.93 0.00 -2.16; Al 0.00 1.93 -2.16"}}, "on the Al site": {"solution energy, eV": {"against pure Al": {"r²SCAN": 0.64, "PBEsol": 0.55, "RPBE": 0.61, "optB86b-vdW": 0.5}, "Nb-rich": {"r²SCAN": 0.0, "PBEsol": -0.02, "RPBE": 0.05, "optB86b-vdW": -0.06}, "Al-rich": {"r²SCAN": 0.64, "PBEsol": 0.55, "RPBE": 0.61, "optB86b-vdW": 0.5}}, "agreement": "r²SCAN, PBEsol, RPBE and optB86b-vdW put its value against pure Al from 0.50 to 0.64 eV, a spread of 22% of r²SCAN's value.", "in r²SCAN": {"guest's nearest atoms' distances, Å": {"Nb": [2.81, 2.81, 2.81, 2.81], "Al": [2.9, 2.9, 2.9, 2.9, 2.9, 2.9, 2.9, 2.9]}, "guest's Bader charge, e": 1.28, "guest's Bader volume, Å³": 10.8, "guest's moment, μB": 0.0, "relaxation volume, Å³": 7.7, "those distances in the perfect crystal, Å": {"Nb": [2.71, 2.71, 2.71, 2.71], "Al": [2.88, 2.88, 2.88, 2.88, 2.88, 2.88, 2.88, 2.88]}, "guest's distance from the site, Å": 0.0, "largest move of a host atom, Å": 0.1, "strain energy of the fixed cell, eV": 0.01, "atoms around the guest (x y z from it, Å)": "Nb -1.98 -1.98 0.00; Nb -1.98 1.98 0.00; Nb 1.99 -1.98 0.00; Nb 1.99 1.98 0.00; Al -1.95 0.00 2.14; Al 0.00 1.95 2.14; Al 1.95 0.00 2.14; Al 0.00 -1.95 2.14; Al -1.95 0.00 -2.14; Al 1.95 0.00 -2.14; Al 0.00 1.95 -2.14; Al 0.00 -1.95 -2.14", "each Wyckoff site's energy over the lowest, with the quicker settings, eV": [["2b", 0.0], ["4d", 0.56]]}}}, "compared": {"Nb-rich": {"lowest of these sites": {"r²SCAN": "Al site", "PBEsol": "Al site", "RPBE": "Al site", "optB86b-vdW": "Al site"}, "each route's highest saddle over the guest on its lowest site, eV": {"by Al vacancies": {"r²SCAN": 3.12, "PBEsol": 2.91, "RPBE": 2.63, "optB86b-vdW": 2.76}}}, "Al-rich": {"lowest of these sites": {"r²SCAN": "Nb site", "PBEsol": "Nb site", "RPBE": "Nb site", "optB86b-vdW": "Nb site"}, "each route's highest saddle over the guest on its lowest site, eV": {"by Al vacancies": {"r²SCAN": 5.6, "PBEsol": 5.28, "RPBE": 4.93, "optB86b-vdW": 5.1}}}}, "run_times": ["r²SCAN relaxation of the perfect supercell, in our DFT code (108 atoms): 38 s on 16 vCPUs (AMD EPYC).", "r²SCAN single points at the full cutoff, on the fine mesh with a search for lower electronic states, and on the coarse mesh, in our DFT code, 3 runs (108 atoms): 23 to 27 s each on one H100.", "single points in PBEsol, RPBE, optB86b-vdW, in our DFT code, 3 runs (108 atoms): 11 to 16 s each on one H100.", "relaxations of a reference crystal or molecule in each functional, in our DFT code, 8 runs (1 to 4 atoms): 5 to 50 s each on 8 vCPUs (AMD EPYC, Intel Xeon).", "a search for single sites' forms with the learned potential PET-OMat-S 1.0, which only proposes structures, 2 runs (108 atoms): 29 to 59 s each on 4 vCPUs (AMD EPYC, Intel Xeon).", "r²SCAN relaxations of one site, in our DFT code, 2 runs (108 atoms): 56 to 108 s each on 8 vCPUs (AMD EPYC 9755)."]}